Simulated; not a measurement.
{"material": "amorphous SiO₂/largely crystalline HfO₂ with an oxide layer of 75% Ba and 25% Mg", "family": "dipole layers between amorphous silica and largely crystalline hafnia", "design": {"dopant": "Ba", "codopant": "Mg", "share": 25}, "added_cations_1e14_per_cm2": {"Ba": 5.44, "Mg": 1.81}, "method": "Learned potentials made this structure. NEP89 quenched the two films, and PET-MAD relaxed them, and then, with every mass set to 25 u, melted the middle of the stack at 5000 K, held it at 3200 K for 4.5 ps, cooled it to 1400 K in 9 ps and then to 100 K, and relaxed it. r²SCAN at 500 eV (PAW, Γ point, dipole correction) then relaxed it for up to 12 steps, towards 0.12 eV/Å. Atoms tagged 0 stayed where the potentials put them, and those tagged 2 moved as one body. The undoped stacks' and crystalline oxides' values were calculated beforehand in the DFT code, with the same PAW files. A threshold shift is the vacuum step of a blank, which is the same stack with a layer of HfO₂, less this stack's.", "check_against_measurements": "This method missed its check: for six elements, differences between mean shifts were 0.32 V off, where 0.25 was allowed and predicting no change gives 0.44. That supports a large change's direction, and not its size. The other quantities are unchecked. No measured shift was compared for Ba.", "limits": "There is no silicon channel, gate metal or fixed charge, and the layer was put at the interface by hand. The potentials have no explicit long-range electrostatics. PET-MAD's energies favour large dipoles more than r²SCAN's do, so it probably exaggerates differences between layers. The slab's free faces can set its gap. The melt's height is fixed by an assumed volume for each oxide, which the added thickness mostly repeats.", "note": "This is one small glass. Its step scatters from glass to glass by 0.6 to 1.2 V, depending on the layer, so only the mean of many is a prediction. A state's shares are as the DFT code divides it among the atoms, and another division would give other shares.", "zero_of_the_shifts": "The blank only adds HfO₂ to HfO₂, which should shift nothing, yet its vacuum step lies 0.26 ± 0.05 V from that of the stack with no layer, for an unknown cause. So the zero of these shifts is unsure by about that much, and those from the blank were mostly more negative than the measured ones.", "threshold_shift_of_all_cells_V": {"mean": -1.314, "standard_error": 0.082, "cells": 126, "mean_from_the_stack_with_no_layer": -1.048}, "r2SCAN": {"vacuum_step_hafnia_less_silica_eV": -0.879, "slab_gap_eV": 3.852, "highest_filled_state_shares": {"O": 0.95, "Si": 0.0, "Hf": 0.04, "Ba": 0.0, "Mg": 0.0}, "lowest_empty_state_shares": {"O": 0.46, "Si": 0.0, "Hf": 0.53, "Ba": 0.0, "Mg": 0.0}, "threshold_shift_V": -0.796, "largest_force_left_eV_per_angstrom": 0.083, "dopants": {"Ba": {"effective_coordination_number": 5.83, "oxygen_bond_angstrom": 2.743, "share_of_its_oxygens_on_Si": 0.58, "share_of_its_oxygens_on_Hf": 0.48}, "Mg": {"effective_coordination_number": 4.23, "oxygen_bond_angstrom": 2.049, "share_of_its_oxygens_on_Si": 0.56, "share_of_its_oxygens_on_Hf": 0.67}}, "Si_O_Si_bridges": 41, "oxygens_on_one_Si": 14, "O_O_bonds": 0}, "structure_from_the_learned_potentials": {"cell_angstrom": [10.5, 10.5, 30.0], "elements": "O O O Si O O O Si Si Si O O O O Si O O O O O O O O O O Si Si O O O Si Si O Si O O Si O O O Si Si Si O Si O O Si O O O O O O O O Si O Si O O Si Si O Si O Si Si O Si O O O Hf O O Hf O O Hf O O O Hf O O Hf Hf Hf O O Hf Hf O O O Hf Hf O O O O O O O Hf O Hf Hf Hf O O O O O O O Hf O O Hf O O Hf O Hf O O O Hf Hf O Hf O O O O O O O O Hf Hf O O O Ba O O Ba Ba O O Mg Ba Mg Ba O Ba O", "tags": "1001110110101101100000101001101011100010000010100111001000101100001101112212211111121222211122112122221221111212122211112211211111112121122221211111111111111111", "positions_angstrom": [[10.124, 1.886, 11.188], [8.244, 7.063, 5.496], [1.873, 1.411, 7.315], [0.92, 8.958, 13.276], [0.178, 7.551, 13.319], [2.314, 6.082, 10.459], [1.326, 9.439, 7.584], [6.134, 10.119, 11.456], [10.34, 2.878, 9.915], [7.905, 9.722, 8.791], [7.655, 3.546, 11.943], [9.821, 8.393, 6.774], [6.278, 1.218, 11.7], [3.631, 3.895, 10.927], [4.308, 3.884, 6.704], [2.805, 0.994, 11.958], [5.924, 3.445, 10.168], [9.495, 9.501, 9.12], [7.973, 9.884, 5.58], [5.726, 4.216, 5.98], [7.394, 2.097, 5.848], [3.8, 10.243, 7.809], [5.978, 5.591, 12.024], [7.485, 3.846, 7.897], [6.631, 9.302, 12.724], [7.238, 3.66, 6.284], [0.405, 1.994, 7.064], [1.263, 3.597, 10.154], [8.693, 6.859, 16.336], [1.698, 5.361, 8.051], [7.206, 2.156, 12.678], [2.68, 9.256, 8.432], [3.605, 6.902, 15.345], [2.993, 10.065, 11.379], [9.342, 4.139, 9.756], [7.784, 0.582, 7.91], [1.443, 4.853, 6.52], [3.001, 4.612, 6.01], [6.325, 2.455, 14.009], [8.394, 4.509, 5.506], [8.338, 4.94, 8.755], [3.43, 1.327, 7.704], [1.965, 6.646, 8.99], [0.536, 7.417, 9.047], [10.142, 1.216, 12.705], [4.382, 4.26, 8.308], [7.432, 5.61, 9.939], [0.031, 8.687, 8.176], [7.431, 8.528, 7.752], [2.323, 9.712, 9.937], [8.541, 1.338, 13.144], [10.429, 10.091, 12.596], [0.649, 3.451, 6.427], [0.347, 5.81, 5.717], [7.047, 9.691, 10.144], [4.195, 2.248, 6.617], [9.213, 5.822, 6.032], [9.158, 5.789, 7.659], [7.452, 6.396, 15.356], [9.852, 1.128, 6.184], [7.663, 6.746, 18.674], [2.15, 4.567, 11.106], [8.248, 0.815, 6.356], [3.086, 7.684, 8.371], [8.273, 8.459, 6.337], [10.147, 2.132, 8.459], [9.049, 6.662, 17.894], [4.418, 3.331, 9.634], [3.798, 1.894, 9.176], [6.693, 4.568, 11.061], [2.341, 8.913, 12.401], [4.589, 9.634, 11.193], [9.229, 1.101, 22.229], [5.305, 9.938, 22.93], [5.365, 8.093, 18.915], [4.031, 2.795, 24.127], [5.504, 6.258, 22.617], [5.728, 0.552, 18.192], [9.528, 7.958, 21.787], [3.643, 3.86, 20.113], [0.711, 2.93, 16.637], [8.145, 2.098, 19.239], [4.409, 4.217, 18.191], [2.925, 7.821, 23.873], [8.236, 9.839, 19.373], [1.137, 4.471, 22.434], [5.398, 2.725, 22.587], [7.858, 1.058, 23.765], [0.467, 6.467, 22.417], [6.001, 9.611, 20.95], [6.821, 7.69, 14.7], [9.52, 2.356, 17.673], [2.684, 4.474, 23.736], [3.486, 9.776, 24.322], [9.08, 3.938, 21.966], [7.149, 6.995, 21.502], [0.066, 2.669, 22.694], [6.685, 0.921, 19.876], [6.104, 8.207, 23.418], [6.953, 6.046, 24.114], [3.891, 4.378, 22.091], [6.419, 4.444, 22.21], [3.136, 6.93, 18.133], [8.819, 9.579, 23.727], [1.23, 8.416, 22.964], [1.19, 6.169, 18.617], [6.273, 5.463, 16.101], [7.05, 8.251, 19.894], [4.352, 5.692, 16.781], [8.08, 7.68, 23.288], [4.133, 9.305, 16.364], [9.227, 2.728, 24.246], [3.227, 1.881, 18.885], [1.554, 2.804, 24.299], [1.655, 6.23, 24.178], [1.209, 0.812, 22.758], [3.32, 9.807, 19.703], [10.298, 9.898, 18.534], [2.132, 2.684, 21.084], [4.649, 5.917, 20.432], [10.316, 9.908, 22.165], [3.958, 7.848, 22.215], [9.689, 0.488, 16.892], [2.595, 3.074, 17.275], [6.242, 0.115, 24.504], [2.342, 8.235, 16.202], [5.386, 2.63, 20.448], [1.962, 4.362, 18.872], [0.489, 1.34, 19.047], [3.75, 7.672, 20.004], [3.823, 0.057, 17.831], [0.661, 9.816, 20.41], [7.991, 4.372, 23.612], [1.623, 9.612, 17.583], [6.522, 0.997, 22.2], [1.652, 6.791, 20.505], [8.138, 5.343, 14.335], [6.752, 2.811, 24.095], [9.383, 6.104, 23.624], [3.908, 0.999, 22.251], [4.11, 6.086, 24.136], [2.064, 0.923, 20.282], [2.784, 1.194, 23.898], [1.125, 6.68, 16.626], [1.858, 4.62, 12.655], [3.292, 4.285, 15.842], [6.73, 10.123, 15.405], [9.802, 5.268, 18.304], [1.375, 9.432, 14.803], [3.484, 2.659, 13.538], [8.355, 7.415, 12.222], [2.945, 1.327, 16.324], [0.553, 1.808, 13.887], [7.16, 3.796, 15.145], [7.342, 4.488, 19.809], [0.977, 0.859, 15.634], [0.32, 5.064, 14.699], [10.072, 7.803, 18.472], [4.509, 7.302, 12.988], [8.225, 3.056, 16.491]]}, "structure_after_r2SCAN": {"cell_angstrom": [10.5, 10.5, 30.0], "elements": "O O O Si O O O Si Si Si O O O O Si O O O O O O O O O O Si Si O O O Si Si O Si O O Si O O O Si Si Si O Si O O Si O O O O O O O O Si O Si O O Si Si O Si O Si Si O Si O O O Hf O O Hf O O Hf O O O Hf O O Hf Hf Hf O O Hf Hf O O O Hf Hf O O O O O O O Hf O Hf Hf Hf O O O O O O O Hf O O Hf O O Hf O Hf O O O Hf Hf O Hf O O O O O O O O Hf Hf O O O Ba O O Ba Ba O O Mg Ba Mg Ba O Ba O", "tags": "1001110110101101100000101001101011100010000010100111001000101100001101112212211111121222211122112122221221111212122211112211211111112121122221211111111111111111", "positions_angstrom": [[10.109, 1.916, 11.157], [8.244, 7.063, 5.496], [1.873, 1.411, 7.315], [0.923, 8.995, 13.19], [0.193, 7.585, 13.215], [2.308, 6.078, 10.452], [1.326, 9.439, 7.584], [6.113, 10.186, 11.405], [10.351, 2.896, 9.895], [7.905, 9.722, 8.791], [7.655, 3.586, 11.921], [9.821, 8.393, 6.774], [6.274, 1.282, 11.616], [3.63, 3.898, 10.92], [4.308, 3.884, 6.704], [2.758, 1.05, 11.907], [5.931, 3.465, 10.147], [9.495, 9.501, 9.12], [7.973, 9.884, 5.58], [5.726, 4.216, 5.98], [7.394, 2.097, 5.848], [3.8, 10.243, 7.809], [5.922, 5.6, 11.998], [7.485, 3.846, 7.897], [6.594, 9.393, 12.686], [7.238, 3.66, 6.284], [0.405, 1.994, 7.064], [1.284, 3.596, 10.097], [8.81, 6.886, 16.157], [1.698, 5.361, 8.051], [7.202, 2.183, 12.621], [2.68, 9.256, 8.432], [3.647, 7.05, 15.216], [2.976, 10.124, 11.337], [9.356, 4.159, 9.746], [7.784, 0.582, 7.91], [1.443, 4.853, 6.52], [3.001, 4.612, 6.01], [6.331, 2.485, 13.957], [8.394, 4.509, 5.506], [8.338, 4.94, 8.755], [3.43, 1.327, 7.704], [1.965, 6.646, 8.99], [0.536, 7.417, 9.047], [10.13, 1.23, 12.656], [4.382, 4.26, 8.308], [7.433, 5.629, 9.926], [0.031, 8.687, 8.176], [7.431, 8.528, 7.752], [2.295, 9.742, 9.912], [8.52, 1.338, 13.081], [10.408, 10.108, 12.507], [0.649, 3.451, 6.427], [0.347, 5.81, 5.717], [7.04, 9.698, 10.13], [4.195, 2.248, 6.617], [9.213, 5.822, 6.032], [9.158, 5.789, 7.659], [7.495, 6.55, 15.228], [9.852, 1.128, 6.184], [7.673, 7.008, 18.443], [2.144, 4.558, 11.081], [8.248, 0.815, 6.356], [3.086, 7.684, 8.371], [8.273, 8.459, 6.337], [10.147, 2.132, 8.459], [9.094, 6.85, 17.739], [4.421, 3.333, 9.634], [3.798, 1.894, 9.176], [6.677, 4.6, 11.046], [2.36, 8.956, 12.349], [4.573, 9.723, 11.118], [9.322, 1.376, 22.054], [5.399, 10.212, 22.755], [5.373, 8.398, 18.725], [4.125, 3.07, 23.952], [5.598, 6.533, 22.442], [5.773, 0.8, 17.988], [9.621, 8.231, 21.62], [3.709, 4.093, 19.961], [0.788, 3.162, 16.492], [8.171, 2.362, 18.996], [4.471, 4.43, 18.06], [3.018, 8.095, 23.699], [8.281, 10.066, 19.145], [1.23, 4.746, 22.259], [5.492, 3.0, 22.412], [7.952, 1.333, 23.59], [0.56, 6.742, 22.242], [6.078, 9.904, 20.751], [6.871, 7.893, 14.687], [9.582, 2.571, 17.464], [2.778, 4.748, 23.562], [3.579, 10.05, 24.147], [9.166, 4.21, 21.789], [7.229, 7.288, 21.307], [0.16, 2.944, 22.519], [6.724, 1.195, 19.674], [6.197, 8.481, 23.244], [7.047, 6.32, 23.94], [3.984, 4.653, 21.917], [6.512, 4.718, 22.035], [3.177, 7.135, 17.972], [8.912, 9.854, 23.553], [1.324, 8.69, 22.789], [1.237, 6.34, 18.472], [6.326, 5.602, 15.959], [7.074, 8.51, 19.688], [4.418, 5.864, 16.642], [8.173, 7.954, 23.114], [4.15, 9.482, 16.204], [9.321, 3.003, 24.072], [3.307, 2.076, 18.73], [1.647, 3.078, 24.124], [1.748, 6.504, 24.003], [1.302, 1.087, 22.584], [3.342, 10.021, 19.556], [10.334, 10.1, 18.367], [2.188, 2.93, 20.919], [4.756, 6.194, 20.26], [10.409, 10.183, 21.991], [4.052, 8.123, 22.041], [9.721, 0.685, 16.717], [2.663, 3.254, 17.13], [6.336, 0.39, 24.33], [2.389, 8.363, 16.093], [5.467, 2.879, 20.268], [2.028, 4.554, 18.717], [0.555, 1.571, 18.83], [3.783, 7.903, 19.838], [3.875, 0.226, 17.675], [0.697, 10.076, 20.224], [8.084, 4.646, 23.438], [1.647, 9.789, 17.419], [6.615, 1.271, 22.026], [1.721, 7.031, 20.337], [8.097, 5.554, 14.101], [6.846, 3.085, 23.92], [9.477, 6.379, 23.45], [4.002, 1.273, 22.076], [4.203, 6.361, 23.961], [2.113, 1.166, 20.105], [2.877, 1.469, 23.723], [1.172, 6.785, 16.49], [1.8, 4.586, 12.615], [3.418, 4.422, 15.698], [6.845, 10.342, 15.362], [9.82, 5.469, 18.246], [1.364, 9.498, 14.698], [3.467, 2.701, 13.524], [8.379, 7.534, 12.163], [2.972, 1.492, 16.183], [0.537, 1.824, 13.827], [7.173, 3.967, 14.928], [7.425, 4.757, 19.665], [1.02, 0.924, 15.549], [0.244, 5.136, 14.617], [10.114, 8.008, 18.276], [4.601, 7.453, 12.937], [8.415, 3.333, 16.184]]}, "run_times": ["melt and quench of 2 cells with the learned potential PET-MAD, 64 runs (160 atoms): 1,938 to 5,224 s each on 4 vCPUs (AMD EPYC, Intel Xeon).", "r²SCAN relaxation, 127 runs (160 atoms): 118 to 1,087 s each on 16 vCPUs (AMD EPYC, Intel Xeon).", "HSE06 single point, 4 runs (160 atoms): 480 to 941 s each on 16 vCPUs (AMD EPYC, Intel Xeon)."]}